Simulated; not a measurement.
{"formula": "SrCa2Ag2Al7", "space_group": "R-3m", "property": "surface energy and work function", "of": {"face": "(0 0 0 1)", "termination": "half a plane of Al, with Ca at 0.62 Å beneath it as cut"}, "method": {"name": "r²SCAN on a slab", "program": "dft", "known_error": "In our r²SCAN tests, work functions were 0.2 eV too low on average and up to 0.7 (37 faces of 16 crystals), and five elements' mean surface energies within 21% of measurement; compounds' are untested."}, "notes": ["The surface stress is rough: in our test on one face of a metal, it went from 0.8 to 1.9 N/m with the mesh and the thickness.", "The cut leaves half of one plane on each side, and a face that ends in a whole plane can have very different values.", "The cut breaks 32.5 Ca–Al (3.30 to 3.32 Å), 10.8 Al–Al (2.81 Å) and 10.8 Ca–Ca (3.49 Å) bonds per nm², for the two new faces together.", "The slab is bare and stoichiometric. A learned potential (PET-OMat) chose its cut and starting positions, from which r²SCAN relaxed it. A reconstruction may have been missed, and no other thickness was tried."], "structure": {"cell": {"a": 5.657, "c": 26.843}, "sites": [["Sr", "3a", 0, 0, 0], ["Ca", "6c", 0, 0, 0.1435], ["Ag", "6c", 0, 0, 0.3358], ["Al", "3b", 0, 0, 0.5], ["Al", "18h", 0.1636, 0.8364, 0.2509]], "relaxed_in": "r²SCAN", "starting_structure": "a calculated one from the Open Quantum Materials Database", "slab": {"atoms": 48, "thickness_A": 17.9, "surface_cell": {"a": 5.66, "b": 9.8, "gamma": 90.0}}}, "values": {"surface_energy_J_per_m2": 1.01, "work_function_eV": 2.95, "tensile_surface_stress_averaged_over_directions_N_per_m": 1.5, "outer_atoms_move_out_from_slab_middle_A": {"Al": -0.16}}, "ground_state": {"method": "r²SCAN", "program": "dft", "energy_above_hull_meV_per_atom": 0, "magnetic_order": "none"}, "notes_on_the_results": {"notes": ["Another cut of this face gives 1.08 J/m², as the mean of its two sides."]}, "run_times": {"this_property": ["The learned potential PET-OMat, first guess at the structure, which DFT may not use (12 atoms): 14 s on 4 vCPUs (AMD EPYC).", "The learned potential PET-OMat, screening and relaxations of candidate slabs, 3 runs (at most 112 atoms): from 42 s (1 face) to 2.5 min (12 faces) on 16 vCPUs, summing to 4.1 min.", "r²SCAN relaxation in a fixed cell, 5 runs (cell with vacuum): from 27 s (36 atoms, 28 k-points, 4 steps) to 82 s (36 atoms, 28 k-points, 10 steps) on 16 vCPUs, summing to 4.4 min.", "r²SCAN single point, 10 runs: from 20 s (24 atoms, 100 k-points, cell with vacuum) to 2.2 min (48 atoms, 60 k-points, cell with vacuum) on 16 vCPUs, summing to 11 min.", "Together these used 5.1 vCPU-hours.", "These runs were for 5 cuts of its faces together."]}}